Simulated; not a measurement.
{"formula": "ZrS2", "space_group": "P-3m1", "property": "the electronic and static permittivities, Born charges and optical vibrations at Γ", "method": {"name": "the dielectric response, starting from the crystal as relaxed in PBE0", "program": "our DFT code", "run_in": "PBE0", "as_run": ["Our DFT code calculated the response to a field and the vibrations at Γ by perturbation theory in PBE0, for the relaxed crystal."], "by_quantity": ["birefringence: PBE0, of the electrons alone, at long wavelengths; in size", "refractive index: PBE0, of the electrons alone, at long wavelengths"], "in_general": "Perturbation theory gives the electronic permittivity and, except in most magnets, the Born charges. Where it can't take the ground state's functional, another stands in. Harmonic vibrations give the ions' part. Against measurements, r²SCAN's electronic permittivity was typically 5% off (HSE06's 2%), at worst 31% high or 66% low, and the top frequency 3%. Across 120 crystals, r²SCAN's static permittivity was typically 4% off below 20, and 21% above. Our DFT code gives the electrons' response and force constants. A repeat uses VASP. Our own scripts take slopes where runs give only forces or Berry phases, impose symmetry and sum rules, find the modes, and apply Gonze and Lee's formulas."}, "notes": ["Our DFT code calculated the response to a field and the vibrations at Γ by perturbation theory in PBE0, for the relaxed crystal."], "structure": {"cell": {"a": 3.676, "c": 6.619}, "sites": [["Zr", "1a", 0, 0, 0], ["S", "2d", "1/3", "2/3", 0.2167]], "relaxed_in": "PBE0", "starting_structure": "a calculated one from the Materials Project"}, "values": {"electronic_permittivity": 6.06, "static_permittivity": 25.6, "refractive_index": 2.461, "birefringence": 0.903, "lowest_optical_vibration_at_Γ_in_cm⁻¹": 159, "highest_vibration_at_Γ_without_the_longitudinal_shift_in_cm⁻¹": 343, "highest_vibration_at_Γ_with_the_longitudinal_shift_in_cm⁻¹": 359}, "notes_on_the_results": {"notes": ["Electronic permittivity ε∞, with the ions held: 7.43 in the plane of a and b and 3.32 along c, with a mean of 6.06. Well below the gap and above the vibrations, the mean gives a refractive index of 2.461, and the birefringence is 0.903, with the lower index for a field along c.", "Born charges in e, as means over directions: Zr +4.92 (principal values +1.51, +6.62 and +6.62), S −2.46 (principal values −3.31, −3.31 and −0.76).", "Static permittivity, with the ions free and the cell held: 36.6 in the plane of a and b and 3.65 along c, with a mean of 25.6. Of the 19.6 that the ions add to the mean, 19.5 comes from the vibration at 159 cm⁻¹ (kinetic energy 59% S and 41% Zr). The polar vibrations' mean frequency, weighted by what each adds and taken over inverse squares, is 159 cm⁻¹.", "Optical vibrations at Γ, without the longitudinal shift, in cm⁻¹: 159* (×2), 253 (×2), 318, 343*. Those marked * are infrared-active. The lowest one's kinetic energy is 59% S and 41% Zr, and the highest one's 59% S and 41% Zr. With the field that a long polar wave brings, the highest frequency in any direction is 359 cm⁻¹."]}, "run_times": {"this_calculation": ["Our DFT code, PBE0 DFPT Γ-point phonons with their ground state (3 atoms, 243 k-points): 76 s on 16 vCPUs (AMD EPYC).", "Our DFT code, PBE0 single point (3 atoms, 75 k-points): 12 s on 16 vCPUs (Intel Xeon).", "Our DFT code, PBE0 DFPT permittivity and Born charges with their ground state, 2 runs (3 atoms): 34 s (75 k-points) and 88 s (243 k-points) on 16 vCPUs (AMD EPYC).", "Together these used 56 vCPU-minutes."]}}